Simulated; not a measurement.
{"formula": "Zn(OH)F", "space_group": "Pnma", "property": "electronic permittivity and Born charges", "method": {"name": "HSE06 perturbation theory, with the ions held, on the structure from r²SCAN", "program": "dft", "known_error": "In our tests of HSE06 on 19 crystals without moments, the electronic permittivity was typically 2% from the measured one, and at worst 35% too low, but no tested crystal was molecular or hydrogen-bonded."}, "notes": ["The indices and the reflectance, at normal incidence, hold well below the gap and above the vibrations, and the polarisability is by Clausius and Mossotti's relation. A single permittivity is a mean over directions, and the single index and the reflectance follow from the mean electronic permittivity. The principal indices are listed lowest first, and the birefringence is their spread.", "Tensors have x along a and y in the plane of a and b, and a Born tensor is that of the atom at its site's listed position, with a row for each direction of the field.", "The structure's stability wasn't tested in HSE06.", "The remaining notes are on the crystal's structure and ground state.", "A real form can lie above another if it is made at high pressure or temperature. DFT can also misrank two forms, as r²SCAN puts rutile above anatase, and hcp Co above bcc.", "The gap in r²SCAN is typically 20 to 30% too narrow, by our tests."], "caution": "The crystal's structure or ground state is in some doubt; see the notes after the results.", "values": {"electronic_permittivity": 2.61, "refractive_index": 1.61, "principal_refractive_indices": [1.589, 1.625, 1.629], "birefringence": 0.039, "reflectance_below_the_gap": 0.055, "electronic_polarisability_Å3_per_formula_unit": 3.11, "electronic_permittivity_tensor": [[2.64, 0, 0], [0, 2.65, 0], [0, 0, 2.53]], "born_charges_e": [{"site": "Zn", "mean": 2.25, "tensor": [[2.34, 0, -0.04], [0, 2.39, 0], [-0.05, 0, 2.02]]}, {"site": "O", "mean": -1.44, "tensor": [[-1.39, 0, -0.08], [0, -1.55, 0], [-0.05, 0, -1.38]]}, {"site": "H", "mean": 0.47, "tensor": [[0.43, 0, 0.14], [0, 0.33, 0], [0.14, 0, 0.65]]}, {"site": "F", "mean": -1.28, "tensor": [[-1.38, 0, 0.33], [0, -1.17, 0], [0.24, 0, -1.3]]}]}, "structure": {"cell": {"a": 10.312, "b": 3.127, "c": 4.63}, "sites": [["Zn", "4c", 0.1286, 0.25, 0.0153], ["O", "4c", 0.4462, 0.25, 0.29], ["H", "4c", 0.4213, 0.25, 0.0884], ["F", "4c", 0.3007, 0.25, 0.7811]], "relaxed_in": "r²SCAN", "starting_structure": "a measured one from the Crystallography Open Database"}, "ground_state": {"method": "r²SCAN", "program": "dft", "energy_above_hull_meV_per_atom": 25, "magnetic_order": "none"}, "notes_on_the_results": {"notes": ["The remaining notes are on the crystal's structure and ground state.", "The crystal lies 25 meV per atom above another structure of this formula, one built by analogy with a form of CdOHF, in space group P2_12_12_1."]}, "run_times": {"this_property": ["HSE06 single point (16 atoms, 24 k-points): 9 s on 16 vCPUs (AMD EPYC).", "HSE06 DFPT permittivity and Born charges with their ground state (16 atoms, 24 k-points, further k-points of its own for the field's response): 32 s on 16 vCPUs (Intel Xeon).", "Together these used 11 vCPU-minutes."]}}